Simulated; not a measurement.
{"formula": "VOBr2", "space_group": "Immm", "property": "band gap and magnetic moments under pressure", "method": {"name": "r²SCAN+U+rVV10 (U = 1 eV on V), from cells of slightly less and more volume with the shape and atoms relaxed, at 0 K", "program": "dft", "known_error": "In our tests of r²SCAN on nine mostly stiff crystals without moments, the gap's dE/d ln V was on average 1.0 eV from the measured one and its dE/dP 7 meV per GPa, though a soft crystal's error per GPa can be many times that, and those tests say nothing of a magnet's slopes."}, "notes": ["Its molecules, chains or layers are only weakly bound to one another, so the modulus, and any slope per GPa, is rough.", "The remaining notes are on the crystal's structure and ground state.", "A real form can lie above another if it is made at high pressure or temperature. DFT can also misrank two forms, as r²SCAN puts rutile above anatase, and hcp Co above bcc.", "In our tests on five chlorides and bromides, the gap in r²SCAN with a U was up to 1.5 eV too narrow.", "r²SCAN+U+rVV10 can choose the wrong magnetic order, or give one to a crystal that really has none.", "A U can give moments to a compound with one d electron that really has none, as it does the metal SrVO₃, and VO₂, whose ions really pair."], "caution": "Some of these results are doubtful; see the notes after them.", "values": {"gap_slope_with_pressure_meV_per_GPa": -20.5, "gap_slope_with_log_volume_eV": 0.54, "least_direct_gap_slope_with_log_volume_eV": -0.99, "log_moment_slope_with_log_volume": 0.31, "hydrostatic_bulk_modulus_GPa": 26.5}, "structure": {"cell": {"a": 3.587, "b": 3.651, "c": 12.743}, "sites": [["V", "2a", 0, 0, 0], ["O", "2b", 0, 0.5, 0.5], ["Br", "4j", 0.5, 0, 0.3606]], "relaxed_in": "r²SCAN+U+rVV10 (U = 1 eV on V)", "starting_structure": "a calculated one from the Materials Project"}, "ground_state": {"method": "r²SCAN+U+rVV10", "program": "dft", "energy_above_hull_meV_per_atom": 26, "band_gap_eV": 0.36, "magnetic_order": "ferromagnetic", "kind_of_order_is_decided_in_this_method": false}, "notes_on_the_results": {"notes": ["With 1% less and more volume (steps of 0.01 in ln V), and the shape and atoms relaxed, in the same magnetic order, the pressure changes by +0.28 and −0.25 GPa, which is a bulk modulus of 26.5 GPa. Each 1% of volume changes a by 0.05%, b by 0.13% and c by 0.82%.", "The r²SCAN+U+rVV10 gap changes by −6 meV when squeezed and by +5 meV when stretched, so dE/d ln V is 0.54 eV and dE/dP is −20.5 meV per GPa.", "The least direct gap changes by +10 meV when squeezed and by −10 meV when stretched, so its dE/d ln V is −0.99 eV and its dE/dP is 37.4 meV per GPa.", "The integral of the spin density's size, which is 0.38 μB per atom, changes by −0.31% when squeezed and by +0.31% when stretched, so d ln m/d ln V is 0.31. The net moment doesn't change.", "A slope of under 1 eV in the volume is within the method's error, so even its sign is unsure.", "The remaining notes are on the crystal's structure and ground state.", "The crystal lies 26 meV per atom above another structure of this formula, one built by analogy with a form of NbOBr₂, in space group Imm2.", "The magnetic order is undecided, since the lowest states are too close to rank with confidence."]}, "run_times": {"this_property": ["r²SCAN+U+rVV10 relaxation in a fixed cell, 6 runs (4 atoms, 480 k-points, spin-polarised): from 6 s (1 step) to 11 s (3 steps) on 16 vCPUs (AMD EPYC), summing to 54 s.", "r²SCAN+U+rVV10 single point with band energies, 3 runs (4 atoms, 480 k-points, bands at 64 k-points, spin-polarised): 17 to 18 s each on 4 vCPUs (AMD EPYC), summing to 53 s.", "Together these used 18 vCPU-minutes."]}}